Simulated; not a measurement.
{"material": "amorphous Pr₀.₆La₀.₄O₁.₀₉N₀.₂₇ on 4H-SiC", "family": "amorphous insulators on GaN and silicon carbide", "design": {"channel": "4H-SiC", "host": "Pr", "guest": "La", "share": 0.4, "nitrogen": 0.2}, "what": "one periodic stack of amorphous Pr₀.₆La₀.₄O₁.₀₉N₀.₂₇ and 4H-SiC(0001), with two interfaces", "formula": "La15Pr22C120H24N13O48Si120", "method": "Quenched from the melt with the learned potential PET-MAD, and partly relaxed in r²SCAN (our DFT code) with the channel's inner planes held. The barriers use this stack's line-up, HSE06 edges for the channel, and dielectric-dependent PBE0 edges for the vibrating glass. The channel is two mirrored halves, whose backs are capped with hydrogen and face each other across a gap.", "check_against_measurements": {"summary": "Barriers for holes were compared with 18 photoemission values from three groups, mostly of simple oxides on GaN. A change of insulator within one group's values was 0.63 eV off, against 1.03 eV for predicting no change, but among the metal oxides alone it was hardly better than predicting no change. Barriers for electrons failed the same check (1.6 eV off, no better than no change), and oxynitrides, the interface's own dipole and the other properties are unchecked.", "properties": {"barrier for holes": {"bar": "missed, with an error in a change of 0.63 eV, where 0.5 was allowed and predicting no change gives 1.03", "least_change_taken_as_resolved": "0.65 eV"}}, "failed": {"barrier for electrons": "an error in a change of 1.63 eV, against a bar of 0.50 and 1.60 for predicting no change"}}, "known_limit": "Against 12 measured cases on GaN and SiC, ten of this method's conduction edges were within about 0.8 eV, as often high as low. MgO's was about 3 eV too low, and that of an oxide of Al and Ti 1.5 eV too high. So a change in the barrier for electrons between insulators was no better than predicting none. Where our DFT code holds a lanthanide's 4f shell in the core, it uses pslibrary's PAW files with an added f projector. That projector was set by agreement with VASP, so a repeat in VASP isn't wholly independent.", "caveats": ["The learned potential treated Pr as La. DFT has Pr with its 4f shell in the core, so the edges leave out any 4f levels.", "By our own rule, a cell is partly crystallised if its cations' strongest Bragg peak is over half a perfect crystal's. Glassy ones have 0.15 to 0.4 of it, and some lie between.", "The hybrid's gaps of these glasses can miss those of real films by about 2 eV either way. Silica's is 9.9 eV against a measured 8.9 (Afanas'ev and Stesmans, 2000), and MgO's barriers on GaN are 2.3 eV for holes and 0.1 for electrons, against a measured 1.2 and 2.8 (Supardan and colleagues, 2019)."], "quench_ps": 13.8, "partly_crystallised": false, "strongest_bragg_peak_of_the_cations": 0.286, "barriers_ev": {"electrons": -0.387, "holes": 0.566}, "r2scan_gap_at_one_k_point_ev": 1.365, "largest_force_left_ev_angstrom": 0.192, "structure_from_learned_potential": {"lattice_angstrom": [[9.228, 5.328, 0.0], [-9.228, 5.328, 0.0], [0.0, 0.0, 48.965]], "sites_fractional": [["Si", 0.0003, 0.4973, 0.5606], ["Si", 0.1721, 0.8391, 0.5609], ["Si", 0.005, 0.0025, 0.5596], ["Si", 0.1651, 0.3325, 0.555], ["Si", 0.3307, 0.6665, 0.56], ["Si", 0.3335, 0.1743, 0.5594], ["Si", 0.4932, 0.4984, 0.56], ["Si", 0.6719, 0.8313, 0.5631], ["Si", 0.5035, 0.0088, 0.5634], ["Si", 0.6669, 0.3413, 0.5601], ["Si", 0.8438, 0.6705, 0.5601], ["Si", 0.8343, 0.1629, 0.5593], ["C", 0.1654, 0.6677, 0.5475], ["C", 0.3364, 0.0056, 0.5477], ["C", 0.167, 0.1678, 0.5452], ["C", 0.3322, 0.5025, 0.5457], ["C", 0.5022, 0.8359, 0.5493], ["C", 0.5, 0.337, 0.5463], ["C", 0.6686, 0.6638, 0.5484], ["C", 0.8345, 0.9972, 0.5469], ["C", 0.6691, 0.1715, 0.5479], ["C", 0.8373, 0.5019, 0.5468], ["C", 0.0053, 0.8367, 0.5467], ["C", 0.998, 0.3326, 0.546], ["Si", 0.1663, 0.6672, 0.5088], ["Si", 0.3342, 0.0008, 0.509], ["Si", 0.1665, 0.1665, 0.5074], ["Si", 0.3333, 0.5006, 0.5076], ["Si", 0.5008, 0.8344, 0.5098], ["Si", 0.5003, 0.334, 0.5082], ["Si", 0.667, 0.6663, 0.5092], ["Si", 0.8327, 0.9987, 0.5086], ["Si", 0.6664, 0.167, 0.509], ["Si", 0.834, 0.5003, 0.5085], ["Si", 0.0009, 0.8338, 0.5084], ["Si", 0.9995, 0.3332, 0.5078], ["C", 0.1667, 0.5, 0.4955], ["C", 0.3333, 0.8333, 0.4955], ["C", 0.1667, 1.0, 0.4955], ["C", 0.3333, 0.3333, 0.4955], ["C", 0.5, 0.6667, 0.4955], ["C", 0.5, 0.1667, 0.4955], ["C", 0.6667, 0.5, 0.4955], ["C", 0.8333, 0.8333, 0.4955], ["C", 0.6667, 1.0, 0.4955], ["C", 0.8333, 0.3333, 0.4955], ["C", 0.0, 0.6667, 0.4955], ["C", 0.0, 0.1667, 0.4955], ["Si", 0.1667, 0.5, 0.4568], ["Si", 0.3333, 0.8333, 0.4568], ["Si", 0.1667, 1.0, 0.4568], ["Si", 0.3333, 0.3333, 0.4568], ["Si", 0.5, 0.6667, 0.4568], ["Si", 0.5, 0.1667, 0.4568], ["Si", 0.6667, 0.5, 0.4568], ["Si", 0.8333, 0.8333, 0.4568], ["Si", 0.6667, 1.0, 0.4568], ["Si", 0.8333, 0.3333, 0.4568], ["Si", 0.0, 0.6667, 0.4568], ["Si", 0.0, 0.1667, 0.4568], ["C", 0.1667, 0.6667, 0.4439], ["C", 0.3333, 0.0, 0.4439], ["C", 0.1667, 0.1667, 0.4439], ["C", 0.3333, 0.5, 0.4439], ["C", 0.5, 0.8333, 0.4439], ["C", 0.5, 0.3333, 0.4439], ["C", 0.6667, 0.6667, 0.4439], ["C", 0.8333, 0.0, 0.4439], ["C", 0.6667, 0.1667, 0.4439], ["C", 0.8333, 0.5, 0.4439], ["C", 0.0, 0.8333, 0.4439], ["C", 0.0, 0.3333, 0.4439], ["Si", 0.1667, 0.6667, 0.4054], ["Si", 0.3333, 0.0, 0.4054], ["Si", 0.1667, 0.1667, 0.4054], ["Si", 0.3333, 0.5, 0.4054], ["Si", 0.5, 0.8333, 0.4054], ["Si", 0.5, 0.3333, 0.4054], ["Si", 0.6667, 0.6667, 0.4054], ["Si", 0.8333, 0.0, 0.4054], ["Si", 0.6667, 0.1667, 0.4054], ["Si", 0.8333, 0.5, 0.4054], ["Si", 0.0, 0.8333, 0.4054], ["Si", 0.0, 0.3333, 0.4054], ["C", 1.0, 0.5, 0.3927], ["C", 0.1667, 0.8333, 0.3927], ["C", 0.0, 0.0, 0.3927], ["C", 0.1667, 0.3333, 0.3927], ["C", 0.3333, 0.6667, 0.3927], ["C", 0.3333, 0.1667, 0.3927], ["C", 0.5, 0.5, 0.3927], ["C", 0.6667, 0.8333, 0.3927], ["C", 0.5, 1.0, 0.3927], ["C", 0.6667, 0.3333, 0.3927], ["C", 0.8333, 0.6667, 0.3927], ["C", 0.8333, 0.1667, 0.3927], ["Si", 1.0, 0.5, 0.354], ["Si", 0.1667, 0.8333, 0.354], ["Si", 0.0, 0.0, 0.354], ["Si", 0.1667, 0.3333, 0.354], ["Si", 0.3333, 0.6667, 0.354], ["Si", 0.3333, 0.1667, 0.354], ["Si", 0.5, 0.5, 0.354], ["Si", 0.6667, 0.8333, 0.354], ["Si", 0.5, 1.0, 0.354], ["Si", 0.6667, 0.3333, 0.354], ["Si", 0.8333, 0.6667, 0.354], ["Si", 0.8333, 0.1667, 0.354], ["C", 0.1667, 0.6667, 0.3411], ["C", 0.3333, 0.0, 0.3411], ["C", 0.1667, 0.1667, 0.3411], ["C", 0.3333, 0.5, 0.3411], ["C", 0.5, 0.8333, 0.3411], ["C", 0.5, 0.3333, 0.3411], ["C", 0.6667, 0.6667, 0.3411], ["C", 0.8333, 0.0, 0.3411], ["C", 0.6667, 0.1667, 0.3411], ["C", 0.8333, 0.5, 0.3411], ["C", 0.0, 0.8333, 0.3411], ["C", 0.0, 0.3333, 0.3411], ["H", 0.1667, 0.6667, 0.3192], ["H", 0.3333, 0.0, 0.3192], ["H", 0.1667, 0.1667, 0.3192], ["H", 0.3333, 0.5, 0.3192], ["H", 0.5, 0.8333, 0.3192], ["H", 0.5, 0.3333, 0.3192], ["H", 0.6667, 0.6667, 0.3192], ["H", 0.8333, 0.0, 0.3192], ["H", 0.6667, 0.1667, 0.3192], ["H", 0.8333, 0.5, 0.3192], ["H", 0.0, 0.8333, 0.3192], ["H", 0.0, 0.3333, 0.3192], ["Si", 0.9974, 0.5009, 0.0005], ["Si", 0.171, 0.8369, 0.9946], ["Si", 0.9964, 0.0023, 0.9991], ["Si", 0.1643, 0.3414, 0.0008], ["Si", 0.3395, 0.6697, 0.9994], ["Si", 0.3284, 0.1766, 0.9971], ["Si", 0.4983, 0.4991, 0.0057], ["Si", 0.665, 0.8284, 0.0001], ["Si", 0.5054, 0.9991, 0.0005], ["Si", 0.6604, 0.3301, 0.0], ["Si", 0.8285, 0.6608, 0.9995], ["Si", 0.8338, 0.1709, 0.9994], ["C", 0.169, 0.6695, 0.0112], ["C", 0.335, 0.005, 0.0101], ["C", 0.1621, 0.1697, 0.0123], ["C", 0.3333, 0.5023, 0.0141], ["C", 0.5019, 0.8327, 0.0136], ["C", 0.497, 0.3319, 0.0137], ["C", 0.6673, 0.666, 0.0141], ["C", 0.83, 0.0002, 0.0123], ["C", 0.6674, 0.1683, 0.0132], ["C", 0.8291, 0.4974, 0.013], ["C", 0.9994, 0.8329, 0.0104], ["C", 0.9971, 0.3353, 0.0137], ["Si", 0.1675, 0.6682, 0.0504], ["Si", 0.3328, 0.0007, 0.0499], ["Si", 0.1658, 0.1667, 0.0509], ["Si", 0.3331, 0.5004, 0.0523], ["Si", 0.5002, 0.8333, 0.0516], ["Si", 0.4992, 0.3322, 0.052], ["Si", 0.6673, 0.6669, 0.0523], ["Si", 0.8328, 0.0003, 0.051], ["Si", 0.6671, 0.1671, 0.0514], ["Si", 0.8327, 0.4995, 0.0514], ["Si", 0.0007, 0.8333, 0.0501], ["Si", 0.9991, 0.3333, 0.0517], ["C", 0.1667, 0.5, 0.0642], ["C", 0.3333, 0.8333, 0.0642], ["C", 0.1667, 1.0, 0.0642], ["C", 0.3333, 0.3333, 0.0642], ["C", 0.5, 0.6667, 0.0642], ["C", 0.5, 0.1667, 0.0642], ["C", 0.6667, 0.5, 0.0642], ["C", 0.8333, 0.8333, 0.0642], ["C", 0.6667, 1.0, 0.0642], ["C", 0.8333, 0.3333, 0.0642], ["C", 0.0, 0.6667, 0.0642], ["C", 0.0, 0.1667, 0.0642], ["Si", 0.1667, 0.5, 0.1028], ["Si", 0.3333, 0.8333, 0.1028], ["Si", 0.1667, 1.0, 0.1028], ["Si", 0.3333, 0.3333, 0.1028], ["Si", 0.5, 0.6667, 0.1028], ["Si", 0.5, 0.1667, 0.1028], ["Si", 0.6667, 0.5, 0.1028], ["Si", 0.8333, 0.8333, 0.1028], ["Si", 0.6667, 1.0, 0.1028], ["Si", 0.8333, 0.3333, 0.1028], ["Si", 0.0, 0.6667, 0.1028], ["Si", 0.0, 0.1667, 0.1028], ["C", 0.1667, 0.6667, 0.1157], ["C", 0.3333, 0.0, 0.1157], ["C", 0.1667, 0.1667, 0.1157], ["C", 0.3333, 0.5, 0.1157], ["C", 0.5, 0.8333, 0.1157], ["C", 0.5, 0.3333, 0.1157], ["C", 0.6667, 0.6667, 0.1157], ["C", 0.8333, 0.0, 0.1157], ["C", 0.6667, 0.1667, 0.1157], ["C", 0.8333, 0.5, 0.1157], ["C", 0.0, 0.8333, 0.1157], ["C", 0.0, 0.3333, 0.1157], ["Si", 0.1667, 0.6667, 0.1543], ["Si", 0.3333, 0.0, 0.1543], ["Si", 0.1667, 0.1667, 0.1543], ["Si", 0.3333, 0.5, 0.1543], ["Si", 0.5, 0.8333, 0.1543], ["Si", 0.5, 0.3333, 0.1543], ["Si", 0.6667, 0.6667, 0.1543], ["Si", 0.8333, 0.0, 0.1543], ["Si", 0.6667, 0.1667, 0.1543], ["Si", 0.8333, 0.5, 0.1543], ["Si", 0.0, 0.8333, 0.1543], ["Si", 0.0, 0.3333, 0.1543], ["C", 1.0, 0.5, 0.167], ["C", 0.1667, 0.8333, 0.167], ["C", 0.0, 0.0, 0.167], ["C", 0.1667, 0.3333, 0.167], ["C", 0.3333, 0.6667, 0.167], ["C", 0.3333, 0.1667, 0.167], ["C", 0.5, 0.5, 0.167], ["C", 0.6667, 0.8333, 0.167], ["C", 0.5, 1.0, 0.167], ["C", 0.6667, 0.3333, 0.167], ["C", 0.8333, 0.6667, 0.167], ["C", 0.8333, 0.1667, 0.167], ["Si", 1.0, 0.5, 0.2057], ["Si", 0.1667, 0.8333, 0.2057], ["Si", 0.0, 0.0, 0.2057], ["Si", 0.1667, 0.3333, 0.2057], ["Si", 0.3333, 0.6667, 0.2057], ["Si", 0.3333, 0.1667, 0.2057], ["Si", 0.5, 0.5, 0.2057], ["Si", 0.6667, 0.8333, 0.2057], ["Si", 0.5, 1.0, 0.2057], ["Si", 0.6667, 0.3333, 0.2057], ["Si", 0.8333, 0.6667, 0.2057], ["Si", 0.8333, 0.1667, 0.2057], ["C", 0.1667, 0.6667, 0.2186], ["C", 0.3333, 0.0, 0.2186], ["C", 0.1667, 0.1667, 0.2186], ["C", 0.3333, 0.5, 0.2186], ["C", 0.5, 0.8333, 0.2186], ["C", 0.5, 0.3333, 0.2186], ["C", 0.6667, 0.6667, 0.2186], ["C", 0.8333, 0.0, 0.2186], ["C", 0.6667, 0.1667, 0.2186], ["C", 0.8333, 0.5, 0.2186], ["C", 0.0, 0.8333, 0.2186], ["C", 0.0, 0.3333, 0.2186], ["H", 0.1667, 0.6667, 0.2404], ["H", 0.3333, 0.0, 0.2404], ["H", 0.1667, 0.1667, 0.2404], ["H", 0.3333, 0.5, 0.2404], ["H", 0.5, 0.8333, 0.2404], ["H", 0.5, 0.3333, 0.2404], ["H", 0.6667, 0.6667, 0.2404], ["H", 0.8333, 0.0, 0.2404], ["H", 0.6667, 0.1667, 0.2404], ["H", 0.8333, 0.5, 0.2404], ["H", 0.0, 0.8333, 0.2404], ["H", 0.0, 0.3333, 0.2404], ["Pr", 0.6811, 0.3647, 0.6866], ["Pr", 0.8352, 0.6304, 0.7484], ["O", 0.3361, 0.7256, 0.7696], ["O", 0.8465, 0.7625, 0.8457], ["O", 0.4628, 0.4902, 0.593], ["Pr", 0.0543, 0.3051, 0.6847], ["N", 0.655, 0.6439, 0.7148], ["O", 0.3424, 0.4236, 0.9143], ["O", 0.1371, 0.2197, 0.7271], ["Pr", 0.8083, 0.3603, 0.9338], ["La", 0.7254, 0.9838, 0.9364], ["Pr", 0.3042, 0.9314, 0.7584], ["O", 0.1213, 0.6552, 0.824], ["N", 0.7734, 0.783, 0.7759], ["O", 0.7178, 0.3959, 0.7332], ["Pr", 0.6678, 0.5812, 0.6191], ["O", 0.8036, 0.2386, 0.6993], ["La", 0.7451, 0.2499, 0.6226], ["O", 0.7461, 0.0938, 0.855], ["O", 0.2635, 0.6506, 0.651], ["O", 0.624, 0.3818, 0.9026], ["O", 0.3131, 0.6449, 0.5931], ["O", 0.9871, 0.0082, 0.9656], ["Pr", 0.2164, 0.4172, 0.6172], ["N", 0.6932, 0.696, 0.9058], ["Pr", 0.1747, 0.6015, 0.9374], ["O", 0.5212, 0.6751, 0.8443], ["O", 0.6452, 0.7296, 0.656], ["O", 0.1585, 0.8859, 0.6615], ["O", 0.8468, 0.1599, 0.5922], ["O", 0.8036, 0.6402, 0.9664], ["Pr", 0.6114, 0.1994, 0.8686], ["N", 0.178, 0.8412, 0.9592], ["Pr", 0.2475, 0.7584, 0.6916], ["N", 0.3984, 0.4813, 0.7862], ["La", 0.4195, 0.456, 0.871], ["O", 0.3543, 0.0015, 0.7136], ["O", 0.2118, 0.5263, 0.7096], ["O", 0.9434, 0.0254, 0.6779], ["Pr", 0.5724, 0.7579, 0.7497], ["Pr", 0.7341, 0.2167, 0.752], ["La", 0.9773, 0.011, 0.7566], ["O", 0.3597, 0.6677, 0.9667], ["O", 0.0248, 0.3733, 0.9155], ["Pr", 0.4501, 0.5804, 0.6846], ["O", 0.6399, 0.3196, 0.9669], ["La", 0.9617, 0.8158, 0.9373], ["O", 0.1656, 0.3772, 0.9688], ["Pr", 0.0262, 0.8036, 0.8145], ["O", 0.1817, 0.8454, 0.5943], ["O", 0.9711, 0.3372, 0.7734], ["N", 0.9285, 0.0516, 0.9026], ["O", 0.5283, 0.9942, 0.9676], ["La", 0.8128, 0.5827, 0.8801], ["La", 0.9288, 0.4305, 0.8148], ["La", 0.7393, 0.8743, 0.8699], ["O", 0.7413, 0.0037, 0.7404], ["O", 0.6652, 0.3648, 0.5929], ["O", 0.3245, 0.1977, 0.5918], ["N", 0.6836, 0.8219, 0.5977], ["Pr", 0.8564, 0.7636, 0.6833], ["La", 0.1962, 0.0675, 0.6961], ["O", 0.6878, 0.0293, 0.6454], ["N", 0.3296, 0.2061, 0.9629], ["O", 0.0277, 0.0157, 0.5921], ["O", 0.5051, 0.1388, 0.7755], ["La", 0.8851, 0.0121, 0.6251], ["O", 0.8395, 0.3871, 0.8616], ["La", 0.2007, 0.4371, 0.7533], ["La", 0.1335, 0.2232, 0.9359], ["N", 0.1735, 0.0189, 0.7876], ["O", 0.8702, 0.6742, 0.5934], ["Pr", 0.4983, 0.8266, 0.6216], ["N", 0.0361, 0.865, 0.7263], ["Pr", 0.7022, 0.9908, 0.6904], ["O", 0.5368, 0.2196, 0.6525], ["O", 0.6233, 0.113, 0.9123], ["La", 0.4098, 0.0726, 0.9422], ["La", 0.9823, 0.2608, 0.8742], ["O", 0.663, 0.8026, 0.9673], ["O", 1.0, 0.4806, 0.594], ["Pr", 0.5563, 0.536, 0.9409], ["Pr", 0.6525, 0.6083, 0.8102], ["O", 0.5031, 0.3313, 0.8407], ["N", 0.5087, 0.0269, 0.5981], ["O", 0.2801, 0.3565, 0.6624], ["O", 0.8372, 0.1799, 0.9659], ["N", 0.8435, 0.5636, 0.7966], ["N", 0.8353, 0.5612, 0.6564], ["Pr", 0.3852, 0.2473, 0.7974], ["Pr", 0.3238, 0.6213, 0.8163], ["O", 0.9706, 0.6251, 0.9139], ["O", 0.2081, 0.4135, 0.8486], ["O", 0.9966, 0.2868, 0.6398], ["O", 0.9859, 0.4988, 0.9673], ["Pr", 0.3406, 0.0657, 0.6239], ["La", 0.0511, 0.6643, 0.626], ["O", 0.4752, 0.7995, 0.7022]]}, "structure_after_r2scan": {"lattice_angstrom": [[9.228, 5.328, 0.0], [-9.228, 5.328, 0.0], [0.0, 0.0, 48.965]], "sites_fractional": [["Si", 0.9991, 0.4969, 0.5603], ["Si", 0.1701, 0.8382, 0.5606], ["Si", 0.0025, 0.0011, 0.5593], ["Si", 0.165, 0.3313, 0.5501], ["Si", 0.3278, 0.666, 0.5602], ["Si", 0.3338, 0.1732, 0.5597], ["Si", 0.4932, 0.4964, 0.5602], ["Si", 0.6706, 0.8288, 0.5628], ["Si", 0.5018, 0.0061, 0.5634], ["Si", 0.6661, 0.3397, 0.5601], ["Si", 0.8433, 0.6693, 0.56], ["Si", 0.8317, 0.1601, 0.5592], ["C", 0.1641, 0.6671, 0.5473], ["C", 0.3354, 0.0044, 0.5479], ["C", 0.1667, 0.1663, 0.5451], ["C", 0.3313, 0.5014, 0.5461], ["C", 0.5007, 0.8336, 0.5494], ["C", 0.4993, 0.3355, 0.5465], ["C", 0.6675, 0.6621, 0.5484], ["C", 0.8329, 0.996, 0.5468], ["C", 0.668, 0.1701, 0.548], ["C", 0.836, 0.5004, 0.5468], ["C", 0.0038, 0.8362, 0.5467], ["C", 0.9977, 0.3309, 0.5463], ["Si", 0.166, 0.6676, 0.5087], ["Si", 0.3344, 0.0008, 0.5091], ["Si", 0.1665, 0.1654, 0.5069], ["Si", 0.3341, 0.5012, 0.5072], ["Si", 0.5004, 0.8343, 0.5098], ["Si", 0.5006, 0.3337, 0.5084], ["Si", 0.6672, 0.6655, 0.5092], ["Si", 0.832, 0.9979, 0.5086], ["Si", 0.6659, 0.1665, 0.5091], ["Si", 0.8339, 0.5004, 0.5085], ["Si", 0.0003, 0.8334, 0.5084], ["Si", 0.9985, 0.3329, 0.5072], ["C", 0.1667, 0.5, 0.4955], ["C", 0.3333, 0.8333, 0.4955], ["C", 0.1667, 1.0, 0.4955], ["C", 0.3333, 0.3333, 0.4955], ["C", 0.5, 0.6667, 0.4955], ["C", 0.5, 0.1667, 0.4955], ["C", 0.6667, 0.5, 0.4955], ["C", 0.8333, 0.8333, 0.4955], ["C", 0.6667, 1.0, 0.4955], ["C", 0.8333, 0.3333, 0.4955], ["C", 0.0, 0.6667, 0.4955], ["C", 0.0, 0.1667, 0.4955], ["Si", 0.1667, 0.5, 0.4568], ["Si", 0.3333, 0.8333, 0.4568], ["Si", 0.1667, 1.0, 0.4568], ["Si", 0.3333, 0.3333, 0.4568], ["Si", 0.5, 0.6667, 0.4568], ["Si", 0.5, 0.1667, 0.4568], ["Si", 0.6667, 0.5, 0.4568], ["Si", 0.8333, 0.8333, 0.4568], ["Si", 0.6667, 1.0, 0.4568], ["Si", 0.8333, 0.3333, 0.4568], ["Si", 0.0, 0.6667, 0.4568], ["Si", 0.0, 0.1667, 0.4568], ["C", 0.1667, 0.6667, 0.4439], ["C", 0.3333, 0.0, 0.4439], ["C", 0.1667, 0.1667, 0.4439], ["C", 0.3333, 0.5, 0.4439], ["C", 0.5, 0.8333, 0.4439], ["C", 0.5, 0.3333, 0.4439], ["C", 0.6667, 0.6667, 0.4439], ["C", 0.8333, 0.0, 0.4439], ["C", 0.6667, 0.1667, 0.4439], ["C", 0.8333, 0.5, 0.4439], ["C", 0.0, 0.8333, 0.4439], ["C", 0.0, 0.3333, 0.4439], ["Si", 0.1667, 0.6667, 0.4054], ["Si", 0.3333, 0.0, 0.4054], ["Si", 0.1667, 0.1667, 0.4054], ["Si", 0.3333, 0.5, 0.4054], ["Si", 0.5, 0.8333, 0.4054], ["Si", 0.5, 0.3333, 0.4054], ["Si", 0.6667, 0.6667, 0.4054], ["Si", 0.8333, 0.0, 0.4054], ["Si", 0.6667, 0.1667, 0.4054], ["Si", 0.8333, 0.5, 0.4054], ["Si", 0.0, 0.8333, 0.4054], ["Si", 0.0, 0.3333, 0.4054], ["C", 1.0, 0.5, 0.3927], ["C", 0.1667, 0.8333, 0.3927], ["C", 0.0, 0.0, 0.3927], ["C", 0.1667, 0.3333, 0.3927], ["C", 0.3333, 0.6667, 0.3927], ["C", 0.3333, 0.1667, 0.3927], ["C", 0.5, 0.5, 0.3927], ["C", 0.6667, 0.8333, 0.3927], ["C", 0.5, 1.0, 0.3927], ["C", 0.6667, 0.3333, 0.3927], ["C", 0.8333, 0.6667, 0.3927], ["C", 0.8333, 0.1667, 0.3927], ["Si", 1.0, 0.5, 0.354], ["Si", 0.1667, 0.8333, 0.354], ["Si", 0.0, 0.0, 0.354], ["Si", 0.1667, 0.3333, 0.354], ["Si", 0.3333, 0.6667, 0.354], ["Si", 0.3333, 0.1667, 0.354], ["Si", 0.5, 0.5, 0.354], ["Si", 0.6667, 0.8333, 0.354], ["Si", 0.5, 1.0, 0.354], ["Si", 0.6667, 0.3333, 0.354], ["Si", 0.8333, 0.6667, 0.354], ["Si", 0.8333, 0.1667, 0.354], ["C", 0.1667, 0.6667, 0.3411], ["C", 0.3333, 0.0, 0.3411], ["C", 0.1667, 0.1667, 0.3411], ["C", 0.3333, 0.5, 0.3411], ["C", 0.5, 0.8333, 0.3411], ["C", 0.5, 0.3333, 0.3411], ["C", 0.6667, 0.6667, 0.3411], ["C", 0.8333, 0.0, 0.3411], ["C", 0.6667, 0.1667, 0.3411], ["C", 0.8333, 0.5, 0.3411], ["C", 0.0, 0.8333, 0.3411], ["C", 0.0, 0.3333, 0.3411], ["H", 0.1667, 0.6667, 0.3192], ["H", 0.3333, 0.0, 0.3192], ["H", 0.1667, 0.1667, 0.3192], ["H", 0.3333, 0.5, 0.3192], ["H", 0.5, 0.8333, 0.3192], ["H", 0.5, 0.3333, 0.3192], ["H", 0.6667, 0.6667, 0.3192], ["H", 0.8333, 0.0, 0.3192], ["H", 0.6667, 0.1667, 0.3192], ["H", 0.8333, 0.5, 0.3192], ["H", 0.0, 0.8333, 0.3192], ["H", 0.0, 0.3333, 0.3192], ["Si", 0.9977, 0.4994, 0.0005], ["Si", 0.1745, 0.8342, 0.9949], ["Si", 0.9967, 0.0015, 0.9988], ["Si", 0.1633, 0.3383, 0.0009], ["Si", 0.3424, 0.6681, 0.9992], ["Si", 0.3283, 0.1716, 0.9971], ["Si", 0.4975, 0.4968, 0.0088], ["Si", 0.6658, 0.8316, 1.0], ["Si", 0.5069, 0.9986, 0.0006], ["Si", 0.662, 0.3281, 0.0001], ["Si", 0.8279, 0.6586, 0.9992], ["Si", 0.8339, 0.1709, 0.9998], ["C", 0.1707, 0.667, 0.011], ["C", 0.336, 0.0029, 0.0105], ["C", 0.1629, 0.168, 0.0121], ["C", 0.3327, 0.4999, 0.0142], ["C", 0.502, 0.8318, 0.0136], ["C", 0.4973, 0.3302, 0.0134], ["C", 0.6663, 0.6656, 0.0134], ["C", 0.8313, 0.0002, 0.0123], ["C", 0.6677, 0.1671, 0.0136], ["C", 0.8297, 0.4968, 0.0129], ["C", 0.9997, 0.8313, 0.0098], ["C", 0.9979, 0.3346, 0.0138], ["Si", 0.168, 0.6678, 0.0503], ["Si", 0.3329, 0.0001, 0.05], ["Si", 0.1654, 0.1661, 0.0508], ["Si", 0.3323, 0.5, 0.0527], ["Si", 0.5001, 0.8334, 0.0516], ["Si", 0.4993, 0.3315, 0.0523], ["Si", 0.6674, 0.6672, 0.0524], ["Si", 0.8328, 0.0005, 0.051], ["Si", 0.6675, 0.167, 0.0515], ["Si", 0.833, 0.4993, 0.0513], ["Si", 0.0009, 0.8328, 0.0499], ["Si", 0.9989, 0.3329, 0.0516], ["C", 0.1667, 0.5, 0.0642], ["C", 0.3333, 0.8333, 0.0642], ["C", 0.1667, 1.0, 0.0642], ["C", 0.3333, 0.3333, 0.0642], ["C", 0.5, 0.6667, 0.0642], ["C", 0.5, 0.1667, 0.0642], ["C", 0.6667, 0.5, 0.0642], ["C", 0.8333, 0.8333, 0.0642], ["C", 0.6667, 1.0, 0.0642], ["C", 0.8333, 0.3333, 0.0642], ["C", 0.0, 0.6667, 0.0642], ["C", 0.0, 0.1667, 0.0642], ["Si", 0.1667, 0.5, 0.1028], ["Si", 0.3333, 0.8333, 0.1028], ["Si", 0.1667, 1.0, 0.1028], ["Si", 0.3333, 0.3333, 0.1028], ["Si", 0.5, 0.6667, 0.1028], ["Si", 0.5, 0.1667, 0.1028], ["Si", 0.6667, 0.5, 0.1028], ["Si", 0.8333, 0.8333, 0.1028], ["Si", 0.6667, 1.0, 0.1028], ["Si", 0.8333, 0.3333, 0.1028], ["Si", 0.0, 0.6667, 0.1028], ["Si", 0.0, 0.1667, 0.1028], ["C", 0.1667, 0.6667, 0.1157], ["C", 0.3333, 0.0, 0.1157], ["C", 0.1667, 0.1667, 0.1157], ["C", 0.3333, 0.5, 0.1157], ["C", 0.5, 0.8333, 0.1157], ["C", 0.5, 0.3333, 0.1157], ["C", 0.6667, 0.6667, 0.1157], ["C", 0.8333, 0.0, 0.1157], ["C", 0.6667, 0.1667, 0.1157], ["C", 0.8333, 0.5, 0.1157], ["C", 0.0, 0.8333, 0.1157], ["C", 0.0, 0.3333, 0.1157], ["Si", 0.1667, 0.6667, 0.1543], ["Si", 0.3333, 0.0, 0.1543], ["Si", 0.1667, 0.1667, 0.1543], ["Si", 0.3333, 0.5, 0.1543], ["Si", 0.5, 0.8333, 0.1543], ["Si", 0.5, 0.3333, 0.1543], ["Si", 0.6667, 0.6667, 0.1543], ["Si", 0.8333, 0.0, 0.1543], ["Si", 0.6667, 0.1667, 0.1543], ["Si", 0.8333, 0.5, 0.1543], ["Si", 0.0, 0.8333, 0.1543], ["Si", 0.0, 0.3333, 0.1543], ["C", 1.0, 0.5, 0.167], ["C", 0.1667, 0.8333, 0.167], ["C", 0.0, 0.0, 0.167], ["C", 0.1667, 0.3333, 0.167], ["C", 0.3333, 0.6667, 0.167], ["C", 0.3333, 0.1667, 0.167], ["C", 0.5, 0.5, 0.167], ["C", 0.6667, 0.8333, 0.167], ["C", 0.5, 1.0, 0.167], ["C", 0.6667, 0.3333, 0.167], ["C", 0.8333, 0.6667, 0.167], ["C", 0.8333, 0.1667, 0.167], ["Si", 1.0, 0.5, 0.2057], ["Si", 0.1667, 0.8333, 0.2057], ["Si", 0.0, 0.0, 0.2057], ["Si", 0.1667, 0.3333, 0.2057], ["Si", 0.3333, 0.6667, 0.2057], ["Si", 0.3333, 0.1667, 0.2057], ["Si", 0.5, 0.5, 0.2057], ["Si", 0.6667, 0.8333, 0.2057], ["Si", 0.5, 1.0, 0.2057], ["Si", 0.6667, 0.3333, 0.2057], ["Si", 0.8333, 0.6667, 0.2057], ["Si", 0.8333, 0.1667, 0.2057], ["C", 0.1667, 0.6667, 0.2186], ["C", 0.3333, 0.0, 0.2186], ["C", 0.1667, 0.1667, 0.2186], ["C", 0.3333, 0.5, 0.2186], ["C", 0.5, 0.8333, 0.2186], ["C", 0.5, 0.3333, 0.2186], ["C", 0.6667, 0.6667, 0.2186], ["C", 0.8333, 0.0, 0.2186], ["C", 0.6667, 0.1667, 0.2186], ["C", 0.8333, 0.5, 0.2186], ["C", 0.0, 0.8333, 0.2186], ["C", 0.0, 0.3333, 0.2186], ["H", 0.1667, 0.6667, 0.2404], ["H", 0.3333, 0.0, 0.2404], ["H", 0.1667, 0.1667, 0.2404], ["H", 0.3333, 0.5, 0.2404], ["H", 0.5, 0.8333, 0.2404], ["H", 0.5, 0.3333, 0.2404], ["H", 0.6667, 0.6667, 0.2404], ["H", 0.8333, 0.0, 0.2404], ["H", 0.6667, 0.1667, 0.2404], ["H", 0.8333, 0.5, 0.2404], ["H", 0.0, 0.8333, 0.2404], ["H", 0.0, 0.3333, 0.2404], ["Pr", 0.6918, 0.3491, 0.6865], ["Pr", 0.8364, 0.6043, 0.7472], ["O", 0.3494, 0.6937, 0.7682], ["O", 0.8634, 0.7487, 0.8448], ["O", 0.4608, 0.4892, 0.5932], ["Pr", 0.0556, 0.2742, 0.6846], ["N", 0.6542, 0.613, 0.7137], ["O", 0.3445, 0.4444, 0.915], ["O", 0.1494, 0.1933, 0.7258], ["Pr", 0.806, 0.3584, 0.9342], ["La", 0.7553, 0.9994, 0.9356], ["Pr", 0.3265, 0.9042, 0.76], ["O", 0.1419, 0.6411, 0.8209], ["N", 0.7852, 0.7612, 0.7757], ["O", 0.7152, 0.3685, 0.7332], ["Pr", 0.6691, 0.5748, 0.6184], ["O", 0.8105, 0.2162, 0.6997], ["La", 0.7423, 0.2432, 0.6229], ["O", 0.7708, 0.0888, 0.8547], ["O", 0.2853, 0.6277, 0.6505], ["O", 0.6378, 0.376, 0.8984], ["O", 0.3077, 0.6428, 0.5932], ["O", 0.9872, 0.008, 0.9652], ["Pr", 0.2213, 0.4189, 0.6197], ["N", 0.6715, 0.6833, 0.9032], ["Pr", 0.1742, 0.5781, 0.9382], ["O", 0.5419, 0.6654, 0.8428], ["O", 0.6476, 0.7219, 0.6553], ["O", 0.1752, 0.8662, 0.6601], ["O", 0.844, 0.1574, 0.5921], ["O", 0.798, 0.6379, 0.966], ["Pr", 0.632, 0.1983, 0.8672], ["N", 0.1853, 0.8349, 0.9596], ["Pr", 0.249, 0.7292, 0.6915], ["N", 0.4183, 0.4571, 0.7863], ["La", 0.4512, 0.461, 0.874], ["O", 0.3504, 0.9612, 0.7146], ["O", 0.2056, 0.4974, 0.7089], ["O", 0.9399, 0.0046, 0.6767], ["Pr", 0.5835, 0.7329, 0.7486], ["Pr", 0.7535, 0.197, 0.7506], ["La", 0.9847, 0.9849, 0.7554], ["O", 0.3707, 0.6594, 0.9666], ["O", 0.016, 0.3527, 0.9167], ["Pr", 0.4529, 0.5619, 0.6827], ["O", 0.6388, 0.3125, 0.9672], ["La", 0.9803, 0.8117, 0.939], ["O", 0.1667, 0.3728, 0.9686], ["Pr", 0.0348, 0.779, 0.8121], ["O", 0.1781, 0.8434, 0.5941], ["O", 0.9868, 0.3107, 0.7722], ["N", 0.953, 0.0429, 0.9015], ["O", 0.5319, 0.993, 0.9679], ["La", 0.8329, 0.5754, 0.8794], ["La", 0.9468, 0.4138, 0.8134], ["La", 0.7588, 0.8698, 0.8677], ["O", 0.7488, 0.9773, 0.7392], ["O", 0.6644, 0.3623, 0.5932], ["O", 0.3214, 0.1958, 0.592], ["N", 0.6837, 0.8166, 0.5974], ["Pr", 0.8541, 0.7434, 0.6828], ["La", 0.2086, 0.0393, 0.696], ["O", 0.6824, 0.0208, 0.6456], ["N", 0.3286, 0.1937, 0.9628], ["O", 0.0274, 0.0189, 0.5919], ["O", 0.5278, 0.1094, 0.7753], ["La", 0.8817, 0.0058, 0.6247], ["O", 0.8602, 0.3866, 0.8605], ["La", 0.2163, 0.4121, 0.752], ["La", 0.1517, 0.2213, 0.936], ["N", 0.191, 0.9947, 0.7863], ["O", 0.8716, 0.6732, 0.5933], ["Pr", 0.4991, 0.8183, 0.621], ["N", 0.0244, 0.8298, 0.7236], ["Pr", 0.7013, 0.967, 0.6897], ["O", 0.5247, 0.2052, 0.655], ["O", 0.6401, 0.1147, 0.9123], ["La", 0.4196, 0.0688, 0.9418], ["La", 0.002, 0.2577, 0.8744], ["O", 0.6675, 0.8116, 0.9668], ["O", 0.9975, 0.475, 0.5935], ["Pr", 0.5572, 0.5784, 0.9433], ["Pr", 0.6662, 0.5879, 0.8096], ["O", 0.5146, 0.3033, 0.84], ["N", 0.507, 0.0216, 0.5983], ["O", 0.2816, 0.3433, 0.6602], ["O", 0.8382, 0.1826, 0.9664], ["N", 0.8535, 0.5357, 0.7952], ["N", 0.8337, 0.545, 0.6551], ["Pr", 0.4066, 0.2221, 0.7967], ["Pr", 0.339, 0.5907, 0.8162], ["O", 0.9805, 0.6166, 0.9146], ["O", 0.2312, 0.4069, 0.8501], ["O", 0.9949, 0.2791, 0.6398], ["O", 0.9849, 0.4973, 0.9674], ["Pr", 0.3419, 0.059, 0.6232], ["La", 0.0528, 0.6582, 0.6246], ["O", 0.4768, 0.7728, 0.703]]}, "definitions": "The barrier for holes is the channel's valence edge less the insulator's, and that for electrons is the insulator's conduction edge less the channel's. By our own rule, the glass's valence edge passes over one filled level for every 20 anions, which in oxides usually puts it 0.2 to 0.7 eV under the highest, and with nitrogen can put it further. Its conduction edge passes over up to as many empty levels that are spread over fewer than ten atoms.", "run_times": ["r²SCAN and HSE06 on the channel's crystal in our DFT code (8 atoms): 8 s on 16 vCPUs (Intel Xeon).", "melt, quench and vibrations of the glass with PET-MAD, 6 runs (90 atoms): 618 to 2,422 s each on 4 vCPUs (AMD EPYC, Intel Xeon).", "r²SCAN relaxation of the glass in our DFT code, 6 runs (90 atoms): 426 to 1,039 s each on 16 vCPUs (Intel Xeon).", "levels of the glass in our DFT code, once with HSE06 and twice with dielectric-dependent PBE0, 6 runs (90 atoms): 264 to 1,221 s each on 16 vCPUs (AMD EPYC, Intel Xeon).", "melt and quench of the insulator on the channel with PET-MAD, 10 runs (266 atoms): 526 to 1,478 s each on 16 vCPUs (AMD EPYC, Intel Xeon).", "r²SCAN relaxation of the stack in our DFT code, 10 runs (362 atoms): 321 to 857 s each on 16 vCPUs (AMD EPYC, Intel Xeon)."]}